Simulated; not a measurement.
{"formula": "KBiMgBr6", "space_group": "P312", "property": "band gap", "method": {"name": "HSE06, without phonons or spin–orbit coupling, but for the values that name the coupling", "program": "dft", "known_error": "In our tests on 56 compounds of Tl, Pb or Bi, HSE06 without spin–orbit coupling missed the measured gap by 0.5 eV on average, and was usually too wide."}, "notes": ["HSE06's band edges were sought on its k-mesh, at points where the ground state's bands lie at or near their edges, and where its own levels pointed to a narrower gap. So a place that symmetry doesn't fix is usually taken from those bands, and is only rough.", "The change that spin–orbit coupling makes to the gap is from HSE06 made self-consistent with it.", "In our tests on 16 gaps under 4 eV, HSE06 with the coupling was 0.2 eV narrower than measured on average, and it can be 1 eV narrower in an ionic crystal.", "Coordinates of k are in the reciprocal axes of the conventional cell."], "values": {"band_gap_eV": 4.29, "gap_type": "indirect, but nearly direct", "valence_top_at": "near k = (0.67, −0.33, 0.28)", "conduction_bottom_at": "A", "least_direct_gap_eV": 4.31, "least_direct_gap_at": "near k = (0.67, −0.33, 0.22)", "band_gap_with_spin_orbit_eV": 3.1, "gap_type_with_spin_orbit": "direct, or nearly so", "least_direct_gap_with_spin_orbit_eV": 3.1}, "structure": {"cell": {"a": 7.152, "c": 6.896}, "sites": [["K", "1a", 0, 0, 0], ["Bi", "1d", "1/3", "2/3", 0.5], ["Mg", "1f", "2/3", "1/3", 0.5], ["Br", "6l", 0.3781, 0.02, 0.2693]], "relaxed_in": "r²SCAN+rVV10", "starting_structure": "a calculated one from the Alexandria database"}, "ground_state": {"method": "r²SCAN+rVV10", "program": "dft", "energy_above_hull_meV_per_atom": 21, "band_gap_eV": 3.83, "band_gap_with_spin_orbit_eV": 2.66, "magnetic_order": "none"}, "run_times": {"this_property": ["HSE06 single point with band energies, 2 runs (9 atoms, 3×3×3 k-mesh): 45 s (bands at 8 k-points) and 46 s (bands at 4 k-points) on 16 vCPUs (Intel Xeon).", "HSE06+SOC single point with band energies (9 atoms, 3×3×3 k-mesh, bands at 4 k-points): 5.1 min on 16 vCPUs (Intel Xeon).", "Together these used 1.8 vCPU-hours."]}}